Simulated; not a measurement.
{"formula": "Sr2Ti6O11N2", "space_group": "Cm", "property": "relaxed structure and formation energy", "method": {"name": "r²SCAN", "program": "dft", "known_error": "On oxides and halides in our tests, it missed measured formation enthalpies by 0.07 eV per atom and volumes by 1% on average. Its competing phases and elements may have used any of our builds. Put on one zero, their energies agreed within 0.13 meV per atom in nine of ten, but about one magnetic run in fifty ended in another state."}, "notes": ["A learned potential took the relaxation's first steps, and DFT finished it. No distortion of lower symmetry was looked for, except any that an order of spins or orbitals brings, so the crystal may be unstable against one.", "The hull is built from a list of measured and predicted phases of these elements, in the same method. Most of those were relaxed by a learned potential and then loosely by DFT, which in a few left the potential's cell as it was.", "In our tests the cohesive energies of 22 transition metals missed by 0.4 eV per atom on average, and a compound carries its elements' errors in proportion.", "A label such as Sr1 counts that element's sites, in the structure's order.", "The gap in r²SCAN is typically 20 to 30% too narrow, by our tests."], "structure": {"cell": {"a": 14.982, "b": 3.824, "c": 9.261, "beta": 99.4}, "sites": [["Sr", "2a", 0, 0, 0], ["Sr", "2a", 0.0927, 0, 0.5422], ["Ti", "2a", 0.3088, 0, 0.0265], ["Ti", "2a", 0.3742, 0, 0.3619], ["Ti", "2a", 0.4179, 0, 0.69], ["Ti", "2a", 0.663, 0, 0.8671], ["Ti", "2a", 0.7057, 0, 0.2225], ["Ti", "2a", 0.7765, 0, 0.5583], ["O", "2a", 0.178, 0, 0.9127], ["O", "2a", 0.2421, 0, 0.2177], ["O", "2a", 0.3761, 0, 0.8826], ["O", "2a", 0.4119, 0, 0.1729], ["O", "2a", 0.4773, 0, 0.5007], ["O", "2a", 0.5388, 0, 0.8021], ["O", "2a", 0.6045, 0, 0.0955], ["O", "2a", 0.6681, 0, 0.4005], ["O", "2a", 0.7801, 0, 0.0332], ["O", "2a", 0.8447, 0, 0.3562], ["O", "2a", 0.9062, 0, 0.6873], ["N", "2a", 0.3072, 0, 0.5422], ["N", "2a", 0.6985, 0, 0.6906]], "relaxed_in": "r²SCAN", "before_relaxation": {"source": "a calculated one from the Materials Project", "space_group": "Cm", "cell": {"a": 15.125, "b": 3.854, "c": 9.336, "beta": 99.32}, "sites": [["Sr", "2a", 0, 0, 0], ["Sr", "2a", 0.0951, 0, 0.5347], ["Ti", "2a", 0.3105, 0, 0.0127], ["Ti", "2a", 0.3763, 0, 0.3497], ["Ti", "2a", 0.4198, 0, 0.6777], ["Ti", "2a", 0.6647, 0, 0.8546], ["Ti", "2a", 0.708, 0, 0.2109], ["Ti", "2a", 0.7791, 0, 0.5455], ["O", "2a", 0.1815, 0, 0.8988], ["O", "2a", 0.2436, 0, 0.2046], ["O", "2a", 0.3794, 0, 0.8706], ["O", "2a", 0.4145, 0, 0.1596], ["O", "2a", 0.4798, 0, 0.4861], ["O", "2a", 0.5415, 0, 0.7864], ["O", "2a", 0.6064, 0, 0.0831], ["O", "2a", 0.6705, 0, 0.3885], ["O", "2a", 0.7828, 0, 0.0194], ["O", "2a", 0.8466, 0, 0.3425], ["O", "2a", 0.9082, 0, 0.6735], ["N", "2a", 0.3097, 0, 0.529], ["N", "2a", 0.7018, 0, 0.6791]]}}, "values": {"formation_energy_eV_per_atom": -3.076, "energy_above_hull_meV_per_atom": 41, "cohesive_energy_eV_per_atom": 6.53, "band_gap_eV": 2.17, "gap_is_direct": false, "least_direct_gap_eV": 2.61, "density_g_per_cm3": 4.23, "volume_Å3_per_atom": 12.46, "magnetic_order": "none", "dimensions_of_bonding": 3, "is_polar": true, "nearest_neighbours_Å": {"Ti–O": 1.76, "Ti–N": 1.8, "Sr–O": 2.54}, "neighbours": {"Sr1": "10 O at 2.54 to 3.01 Å [1 more O at 3.36 Å]", "Sr2": "4 O (2 at 2.56 and 2 at 2.67 Å) and 2 N at 2.71 Å [distorted SrO₄N₂ trigonal prism; 1 more N at 3.21 Å]", "Ti1": "6 O at 1.80 to 2.17 Å [TiO₆ octahedron, uneven bonds, angles 80 to 103°]", "Ti2": "5 O (4 at 1.84 to 1.96 and 1 at 2.20 Å) and 1 N at 2.08 Å [TiO₅N octahedron, uneven bonds, angles 79 to 107°]", "Ti3": "5 O at 1.92 to 2.09 Å and 1 N at 1.97 Å [TiO₅N octahedron, angles 81 to 106°]", "Ti4": "1 N at 1.80 Å and 5 O (4 at 1.86 to 2.14 and 1 at 2.42 Å) [TiNO₅ octahedron, uneven bonds, angles 75 to 109°]", "Ti5": "6 O at 1.76 to 2.24 Å [TiO₆ octahedron, uneven bonds, angles 77 to 104°]", "Ti6": "3 N (1 at 1.83 and 2 at 1.98 Å) and 3 O (1 at 2.00, 1 at 2.11 and 1 at 2.27 Å) [TiN₃O₃ octahedron, uneven bonds, angles 78 to 105°]", "O1 and O11": "3 Ti at 1.92 to 2.11 Å and 1 Sr at 2.91 to 3.01 Å", "O2 and O9": "4 Ti at 1.96 to 2.23 Å", "O3 and O6": "2 Ti at 1.80 to 1.98 Å (165 to 167° apart) and 2 Sr at 2.76 to 2.77 Å", "O4 and O8": "2 Ti at 1.83 to 2.00 Å (109° apart) and 2 Sr at 2.67 to 2.94 Å", "O5": "2 Ti at 1.84 and 2.09 Å (99° apart) and 2 Sr at 2.56 Å", "O7": "2 Ti at 1.76 and 2.42 Å and 2 Sr at 2.54 Å", "O10": "4 Ti (2 at 1.96, 1 at 2.24 and 1 at 2.27 Å, the nearest two 154° apart)", "N1": "4 Ti (1 at 1.97, 2 at 1.98 and 1 at 2.08 Å)", "N2": "2 Ti at 1.80 and 1.83 Å (158° apart) and 2 Sr at 2.71 Å"}, "shortest_distances_of_other_pairs_Å": {"Ti–Ti": 2.96, "Sr–Ti": 3.34, "Sr–Sr": 3.82}, "lowest_mixture_of_other_formulas": [{"formula": "SrTiO3", "space_group": "I4/mcm", "share_of_atoms": 0.476, "formation_energy_eV_per_atom": -3.454, "structure_is_from": "the Materials Project"}, {"formula": "TiO2", "space_group": "I4_1/amd", "share_of_atoms": 0.357, "formation_energy_eV_per_atom": -3.326, "structure_is_from": "the Materials Project"}, {"formula": "Ti8N9", "space_group": "P-1", "share_of_atoms": 0.152, "formation_energy_eV_per_atom": -1.872, "structure_is_from": "our own calculations"}, {"formula": "N2", "space_group": "Pa-3", "share_of_atoms": 0.015, "formation_energy_eV_per_atom": -0.016, "structure_is_from": "the Materials Project"}], "energy_above_that_mixture_meV_per_atom": 41}, "notes_on_the_results": {"notes": ["Through its 10 O, Sr1 shares faces with 2 Sr and 4 Ti, edges with 2 Ti, and corners with 6 Ti. Through its 4 O and 2 N, Sr2 shares faces with 2 Sr, edges with 2 Ti, and corners with 8 Ti. Through its 3 to 6 O and 0 to 3 N, each Ti shares faces with 0 to 2 Sr, edges with 0 to 2 Sr and 3 to 6 Ti, and corners with 1 to 4 Sr and 2 to 4 Ti (Ti–O/N–Ti 148 to 170°).", "The formation energy is relative to fcc Sr (ferromagnetic in r²SCAN, unlike the real metal; the moments lower that metal by about 8 meV per Sr atom), ω-Ti (lower in r²SCAN than its usual form), O₂ molecules and N₂ molecules.", "The TiO₂ in the mixture lies 14 meV per atom below its usual form, which is in space group P4_2/mnm (COD 9001681).", "Another structure of this formula, one from the Materials Project in space group Cm too, lies 3 meV per atom below the crystal, which counts as a tie, and has nearly the same volume.", "No moments survive from a start with parallel spins.", "The band gap is indirect, from a point near k = (1.02, 0.47, −0.4) to the zone-boundary point k = (1, 0, −0.5). The least direct gap lies at the zone-boundary point k = (0.5, 0.5, −0.5). Here k is in the reciprocal axes of the conventional cell."]}, "run_times": {"relaxation_and_ground_state": ["The learned potential PET-MAD, first guess at the structure, which DFT may not use (21 atoms): 13 s on 4 vCPUs (Intel Xeon).", "r²SCAN single point (21 atoms, 36 k-points, spin-polarised): 27 s on 4 vCPUs (AMD EPYC).", "r²SCAN single point (21 atoms, 144 k-points): 15 s on 16 vCPUs (AMD EPYC).", "r²SCAN relaxation (21 atoms, 36 k-points, 7 steps): 10 s on 16 vCPUs (AMD EPYC).", "r²SCAN single point with band energies, 2 runs (21 atoms, 36 k-points): 19 s (bands at 90 k-points) and 23 s (bands at 74 k-points) on 16 vCPUs (AMD EPYC).", "r²SCAN single point with band energies (21 atoms, 36 k-points, bands at 11 k-points): 19 s on 4 vCPUs (AMD EPYC).", "Together these used 22 vCPU-minutes."]}}